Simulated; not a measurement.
{"material": "P-62m Pd₂Si(11-21) on Fm-3m ThSe(100)", "family": "joints between two conductors", "design": {"substrate": "ThSe", "film": "Pd2Si", "fit": 1}, "method": "One abrupt interface between two stoichiometric slabs in vacuum, at 0 K, with the film strained to the substrate. Indices are on the axes of each space group's standard setting. Each crystal was relaxed beforehand in r²SCAN+rVV10 in VASP. The learned potential PET-MAD ranked its faces and endings, and with D3 chose the arrangement, and but for magnetic metals and some other magnets set the film's thinning and inner displacements and each slab's far face, which DFT holds as they are. r²SCAN+rVV10 in our DFT code (PAW, 480 eV, dipole correction) relaxed up to 6 Å on each side of the interface, and the same atoms of each slab alone, for up to three pairs of endings. The values are those of the pair with the highest work of separation less the cost of its two cuts, which is the potential's less what the bare slabs gain in DFT.", "check_against_measurements": {"summary": "The works were compared with published values for 30 pairs. The 6 pairs of solid elements, whose values rest on estimated surface energies, were 0.27 J/m² off (root mean square), but the 24 of a metal on a carbide, nitride or boride, mostly measured as liquid drops and then raised by 28% (the median by which the solid metals' calculated surface energies exceed their liquids' measured surface tensions), were 1.3 J/m² too high on average, and their differences hardly beat predicting none (1.15 against 1.26 J/m²). The work functions of 41 faces, nearly all of elements, were 0.31 eV off, and 0.11 eV too low on average. Works between other compounds, and the distance, are unchecked. About a fifth of the library was added after this comparison: most of its magnets, ordered alloys and semimetals, every crystal of over 24 atoms, and those with Pr, Nd or a noble gas.", "properties": {"work of separation": {"bar": "missed, with an error in a change of 1.18 J/m², against a bar of 0.45 and 1.44 for predicting no change", "least_change_taken_as_resolved": "1.45 J/m²"}, "contact potential": {"bar": "missed, with an error in a change of 0.41 eV, against a bar of 0.30 and 0.82 for predicting no change", "least_change_taken_as_resolved": "0.45 eV"}}}, "warnings": ["Nothing tests how far the two crystals would react in time, or whether this interface could be grown. Other faces, endings or oxygen contents can give very different values."], "caution": "Some of these results are doubtful; see the notes after them.", "substrate": {"formula": "ThSe", "space_group": "Fm-3m", "lattice_lengths_A": [5.926, 5.926, 5.926], "face": "(100)", "cells_in_the_ending": 1, "outer_planes_before_relaxing": "ThSe, ThSe at 3.0 Å", "on_the_relaxed_bare_face": "each element's outermost atom lies at a depth of 0.0 Å for Se and 0.6 Å for Th", "bare_work_function_eV": 2.71}, "film": {"formula": "Pd2Si", "space_group": "P-62m", "lattice_lengths_A": [6.466, 6.466, 3.492], "face": "(11-21)", "cells_in_the_ending": 1, "outer_planes_before_relaxing": "Pd₂Si₂, Pd₃ at 0.6 Å, PdSi at 1.2 Å, Pd₂Si₂ at 2.5 Å", "on_the_relaxed_bare_face": "each element's outermost atom lies at a depth of 0.0 Å for Si and 0.0 Å for Pd", "note": "The lattice lengths are the unstrained crystal's, and the bare levels the strained film's.", "bare_work_function_eV": 5.09}, "fit": "3 cells of Pd₂Si(11-21) on 9 of ThSe(100), with [11-2-6] along [01-3], in 158.0 Å² and 207 atoms; the film is strained by +2.4% and −3.5% in the plane and +0.6% along its normal", "values": {"work_of_separation_J_per_m2": 1.87, "shortest_distance_across_A": 2.74, "contact_potential_eV": 2.38}, "standard_errors": {}, "definitions": {"work_of_separation_J_per_m2": "The energy to part the interface into two relaxed slabs, with the film still strained.", "shortest_distance_across_A": "The shortest distance between an atom of the substrate and one of the film.", "contact_potential_eV": "The film's work function less the substrate's, on the bare faces that join."}, "search": ["the learned potential PET-MAD, with D3's dispersion, relaxed 32 placings, and has a work of separation of 1.85 J/m² for this one", "ThSe ends, before relaxing and in one cell of its face, in ThSe, ThSe at 3.0 Å", "Pd₂Si ends, before relaxing and in one cell of its face, in Pd₂Si₂, Pd₃ at 0.6 Å, PdSi at 1.2 Å, Pd₂Si₂ at 2.5 Å"], "other_endings": [], "bonding": "shortest distance across 2.74 Å (Pd–Th, the film's atom first); contacts within 1.17 times their covalent radii and 0.7 Å of both atoms' shortest: Pd–Th 12.0 per nm² at 2.74–3.42 Å, Si–Th 8.2 per nm² at 2.99–3.60 Å", "structure": {"cell_A": [[4.191, 8.381, 0.0], [-16.762, 4.191, 0.0], [0.0, 0.0, 35.84]], "symbols": "Th Se Th Se Th Se Th Se Th Se Th Se Th Se Th Se Th Se Th Se Th Se Th Se Th Se Th Se Th Se Th Se Th Se Th Se Th Se Th Se Th Se Th Se Th Se Th Se Th Se Th Se Th Se Th Se Th Se Th Se Th Se Th Se Th Se Th Se Th Se Th Se Si Pd Pd Pd Pd Pd Pd Si Si Si Pd Pd Pd Pd Pd Pd Si Si Si Pd Pd Pd Pd Pd Pd Si Si Si Pd Pd Pd Pd Pd Pd Si Si Si Pd Pd Pd Pd Pd Pd Si Si Si Pd Pd Pd Pd Pd Pd Si Si Si Pd Pd Pd Pd Pd Pd Si Si Si Pd Pd Pd Pd Pd Pd Si Si Si Pd Pd Pd Pd Pd Pd Si Si Si Pd Pd Pd Pd Pd Pd Si Si Si Pd Pd Pd Pd Pd Pd Si Si Si Pd Pd Pd Pd Pd Pd Si Si Si Pd Pd Pd Pd Pd Pd Si Si Si Pd Pd Pd Pd Pd Pd Si Si Si Pd Pd Pd Pd Pd Pd Si Si", "substrate_atoms": 72, "positions_from_the_learned_potential_A": [[-10.46, 6.21, 7.21], [-12.55, 4.12, 6.6], [-12.56, 4.16, 9.69], [-10.46, 6.25, 10.06], [-10.47, 6.27, 12.89], [-12.56, 4.17, 13.04], [-12.53, 4.02, 16.58], [-10.5, 6.15, 15.78], [-10.46, 10.4, 7.21], [-12.55, 8.31, 6.6], [-12.56, 8.35, 9.69], [-10.46, 10.44, 10.06], [-10.47, 10.46, 12.92], [-12.56, 8.37, 13.02], [-12.57, 8.32, 16.79], [-10.64, 10.51, 15.83], [-6.27, 6.21, 7.21], [-8.36, 4.12, 6.6], [-8.37, 4.16, 9.69], [-6.27, 6.25, 10.06], [-6.3, 6.27, 12.92], [-8.39, 4.16, 13.02], [-8.39, 4.17, 16.77], [-6.35, 6.27, 15.85], [-6.27, 10.4, 7.21], [-8.36, 8.31, 6.6], [-8.37, 8.35, 9.69], [-6.27, 10.44, 10.06], [-6.29, 10.44, 12.91], [-8.39, 8.36, 12.99], [-8.49, 8.36, 16.21], [-6.12, 10.38, 15.81], [-2.08, 6.21, 7.21], [-4.17, 4.12, 6.6], [-4.18, 4.16, 9.69], [-2.08, 6.25, 10.06], [-2.08, 6.26, 12.93], [-4.2, 4.19, 12.95], [-4.27, 4.14, 16.12], [-2.06, 6.29, 15.86], [-6.27, 2.02, 7.21], [-4.17, 8.31, 6.6], [-4.18, 8.35, 9.69], [-6.27, 2.06, 10.06], [-6.29, 2.08, 12.89], [-4.18, 8.35, 12.99], [-4.18, 8.27, 16.84], [-6.43, 1.97, 15.76], [-14.65, 6.21, 7.21], [-12.55, 12.5, 6.6], [-12.56, 12.54, 9.69], [-14.65, 6.25, 10.06], [-14.66, 6.29, 12.91], [-16.76, 4.19, 13.01], [0.02, 0.16, 16.66], [-14.52, 6.22, 15.81], [2.12, 6.21, 7.21], [0.02, 4.12, 6.6], [0.01, 4.16, 9.69], [2.11, 6.25, 10.06], [2.11, 6.28, 12.91], [0.02, 4.19, 13.04], [0.18, 4.25, 16.32], [2.22, 6.43, 15.8], [-2.08, 2.02, 7.21], [0.02, 8.31, 6.6], [0.01, 8.35, 9.69], [-2.08, 2.06, 10.06], [-2.09, 2.11, 12.91], [0.01, 8.37, 13.02], [0.02, 8.41, 16.74], [-2.08, 2.15, 15.83], [-12.19, 9.86, 29.22], [-13.22, 7.78, 29.24], [-14.43, 5.37, 28.72], [-9.83, 5.22, 28.76], [-0.29, 5.19, 28.79], [-0.86, 2.41, 28.22], [-11.63, 3.11, 28.2], [1.39, 3.51, 28.28], [-12.06, 5.86, 28.3], [-15.12, 3.84, 27.01], [-11.98, 10.07, 26.8], [-13.08, 7.53, 26.46], [-15.57, 6.22, 26.34], [-12.98, 4.72, 26.37], [0.49, 4.73, 26.06], [-10.4, 5.52, 25.97], [2.69, 5.9, 25.71], [-10.79, 8.23, 25.72], [-13.95, 6.03, 24.57], [-15.0, 3.85, 24.53], [-11.98, 9.76, 24.07], [-14.4, 8.39, 24.02], [-11.82, 6.91, 24.01], [-12.4, 4.14, 23.6], [0.57, 2.1, 23.54], [-10.12, 5.25, 23.44], [0.13, 4.82, 23.41], [-12.79, 8.35, 22.25], [-13.8, 6.19, 22.05], [-10.64, 12.0, 21.76], [-10.41, 3.62, 21.7], [-0.87, 3.59, 21.6], [-11.1, 6.37, 21.34], [1.69, 4.55, 21.24], [0.85, 1.94, 21.01], [-12.63, 4.33, 20.97], [-8.72, 3.43, 19.79], [-12.68, 8.19, 19.82], [-14.08, 5.93, 19.13], [-16.31, 4.31, 19.44], [-9.55, 11.5, 19.18], [-0.19, 2.9, 18.88], [-11.05, 3.72, 18.99], [1.91, 4.13, 18.76], [-11.64, 6.17, 18.86], [-2.42, 4.27, 29.22], [-3.44, 2.19, 29.24], [-0.46, 8.16, 28.72], [-12.62, 12.2, 28.76], [-7.28, 3.79, 28.79], [-3.66, 9.39, 28.22], [2.33, 5.91, 28.2], [-5.6, 2.12, 28.28], [1.91, 8.65, 28.3], [-1.16, 6.63, 27.01], [-2.21, 4.48, 26.8], [-3.31, 1.94, 26.46], [-1.61, 9.02, 26.34], [0.99, 7.51, 26.37], [-6.5, 3.34, 26.06], [3.57, 8.31, 25.97], [-4.29, 4.5, 25.71], [-1.02, 2.64, 25.72], [0.02, 8.82, 24.57], [-1.03, 6.64, 24.53], [-2.2, 4.17, 24.07], [-4.62, 2.81, 24.02], [-2.05, 1.33, 24.01], [1.63, 6.92, 23.6], [-2.25, 9.08, 23.59], [3.87, 8.08, 23.41], [-6.85, 3.41, 23.45], [-3.0, 2.69, 22.18], [0.13, 8.89, 22.18], [-0.94, 6.41, 21.63], [-13.13, 10.72, 21.6], [-7.87, 2.16, 21.68], [-1.41, 0.83, 21.36], [-5.25, 2.96, 21.19], [-2.01, 8.81, 21.06], [1.35, 7.1, 20.93], [-11.57, 10.36, 19.61], [-2.82, 2.66, 19.69], [-0.14, 8.71, 19.44], [-2.46, 7.23, 19.2], [0.21, 5.9, 18.99], [-2.91, 10.01, 19.0], [2.92, 6.45, 18.83], [-4.98, 2.68, 18.64], [-1.9, 0.53, 18.91], [-9.4, 2.87, 29.22], [-6.23, 9.17, 29.24], [-7.44, 6.76, 28.72], [-2.85, 6.62, 28.76], [-10.07, 10.78, 28.79], [-10.64, 7.99, 28.22], [-4.65, 4.51, 28.2], [-8.39, 9.1, 28.28], [-5.08, 7.25, 28.3], [-8.14, 5.24, 27.01], [-9.19, 3.08, 26.8], [-6.1, 8.92, 26.46], [-8.59, 7.62, 26.34], [-6.0, 6.11, 26.37], [-9.29, 10.32, 26.06], [-3.41, 6.91, 25.97], [-11.28, 3.1, 25.71], [-3.81, 9.63, 25.72], [-6.97, 7.43, 24.57], [-8.02, 5.25, 24.53], [-9.19, 2.78, 24.07], [-7.42, 9.79, 24.02], [-4.84, 8.31, 24.01], [-5.37, 5.55, 23.64], [-9.2, 7.67, 23.52], [-3.12, 6.63, 23.44], [-9.64, 10.38, 23.43], [-5.82, 9.64, 22.17], [-6.84, 7.46, 22.01], [-8.02, 4.99, 21.69], [-3.38, 5.05, 21.62], [-10.65, 9.17, 21.6], [-4.16, 7.77, 21.43], [-8.04, 9.95, 21.17], [-8.95, 7.5, 20.92], [-5.69, 5.46, 21.17], [-1.76, 4.87, 19.65], [-5.59, 9.58, 19.61], [-7.31, 7.53, 18.91], [-9.29, 5.74, 19.21], [-6.67, 4.48, 19.09], [-10.03, 8.55, 18.87], [-4.01, 4.98, 18.77], [-7.85, 9.88, 18.67], [-5.02, 7.07, 19.34]], "relaxed_positions_A": [[-10.46, 6.21, 7.21], [-12.55, 4.12, 6.6], [-12.56, 4.16, 9.69], [-10.46, 6.25, 10.06], [-10.45, 6.36, 12.9], [-12.56, 4.27, 12.95], [-12.52, 4.0, 16.42], [-10.47, 6.21, 15.78], [-10.46, 10.4, 7.21], [-12.55, 8.31, 6.6], [-12.56, 8.35, 9.69], [-10.46, 10.44, 10.06], [-10.33, 10.43, 12.95], [-12.52, 8.42, 12.98], [-12.56, 8.32, 16.75], [-10.71, 10.57, 15.83], [-6.27, 6.21, 7.21], [-8.36, 4.12, 6.6], [-8.37, 4.16, 9.69], [-6.27, 6.25, 10.06], [-6.26, 6.26, 12.92], [-8.41, 4.19, 12.93], [-8.33, 4.28, 16.79], [-6.28, 6.33, 15.82], [-6.27, 10.4, 7.21], [-8.36, 8.31, 6.6], [-8.37, 8.35, 9.69], [-6.27, 10.44, 10.06], [-6.36, 10.45, 12.93], [-8.32, 8.32, 12.8], [-8.45, 8.46, 15.91], [-6.03, 10.45, 15.8], [-2.08, 6.21, 7.21], [-4.17, 4.12, 6.6], [-4.18, 4.16, 9.69], [-2.08, 6.25, 10.06], [-2.03, 6.25, 12.94], [-4.13, 4.26, 12.8], [-4.25, 4.13, 15.87], [-2.12, 6.38, 15.87], [-6.27, 2.02, 7.21], [-4.17, 8.31, 6.6], [-4.18, 8.35, 9.69], [-6.27, 2.06, 10.06], [-6.19, 2.2, 12.92], [-4.15, 8.4, 12.86], [-4.21, 8.34, 17.02], [-6.45, 1.98, 15.77], [-14.65, 6.21, 7.21], [-12.55, 12.5, 6.6], [-12.56, 12.54, 9.69], [-14.65, 6.25, 10.06], [-14.66, 6.39, 12.92], [-16.73, 4.19, 12.87], [0.0, 0.22, 16.72], [-14.52, 6.19, 15.81], [2.12, 6.21, 7.21], [0.02, 4.12, 6.6], [0.01, 4.16, 9.69], [2.11, 6.25, 10.06], [2.09, 6.21, 12.93], [-0.0, 4.19, 12.9], [0.18, 4.26, 16.07], [2.27, 6.48, 15.81], [-2.08, 2.02, 7.21], [0.02, 8.31, 6.6], [0.01, 8.35, 9.69], [-2.08, 2.06, 10.06], [-2.1, 2.18, 12.96], [0.04, 8.39, 12.94], [0.04, 8.42, 16.59], [-2.07, 2.16, 15.9], [-12.41, 9.73, 29.19], [-13.43, 7.65, 29.21], [-14.64, 5.24, 28.69], [-10.04, 5.09, 28.74], [-0.51, 5.07, 28.76], [-1.08, 2.28, 28.19], [-11.85, 2.99, 28.17], [1.17, 3.39, 28.25], [-12.28, 5.73, 28.27], [-15.34, 3.71, 26.99], [-12.2, 9.94, 26.77], [-13.3, 7.4, 26.43], [-15.79, 6.1, 26.31], [-13.19, 4.59, 26.34], [0.27, 4.61, 26.03], [-10.61, 5.39, 25.94], [2.48, 5.77, 25.68], [-11.01, 8.1, 25.69], [-14.16, 5.9, 24.55], [-15.22, 3.72, 24.5], [-12.19, 9.64, 24.05], [-14.61, 8.27, 24.0], [-12.04, 6.79, 23.98], [-12.6, 4.02, 23.56], [0.36, 1.93, 23.48], [-10.34, 5.12, 23.42], [-0.07, 4.71, 23.39], [-12.99, 8.23, 22.21], [-14.01, 6.06, 22.03], [-10.74, 11.81, 21.7], [-10.62, 3.5, 21.64], [-1.06, 3.5, 21.57], [-11.3, 6.25, 21.33], [1.52, 4.43, 21.2], [0.66, 1.91, 20.95], [-12.8, 4.25, 20.87], [-8.87, 3.31, 19.75], [-12.82, 8.09, 19.73], [-14.28, 5.85, 19.12], [-16.48, 4.24, 19.45], [-9.66, 11.45, 19.07], [-0.28, 2.89, 18.84], [-11.14, 3.61, 18.91], [1.78, 4.05, 18.63], [-11.85, 6.0, 18.87], [-2.63, 4.14, 29.19], [-3.65, 2.06, 29.21], [-0.67, 8.04, 28.69], [-12.84, 12.08, 28.74], [-7.49, 3.67, 28.76], [-3.87, 9.27, 28.19], [2.12, 5.78, 28.17], [-5.81, 1.99, 28.25], [1.69, 8.52, 28.27], [-1.37, 6.51, 26.99], [-2.42, 4.35, 26.77], [-3.52, 1.81, 26.43], [-1.82, 8.89, 26.31], [0.77, 7.38, 26.34], [-6.71, 3.21, 26.03], [3.36, 8.19, 25.94], [-4.51, 4.37, 25.68], [-1.23, 2.52, 25.69], [-0.2, 8.7, 24.55], [-1.25, 6.52, 24.5], [-2.42, 4.05, 24.05], [-4.84, 2.68, 24.0], [-2.26, 1.2, 23.98], [1.41, 6.8, 23.56], [-2.44, 8.92, 23.55], [3.65, 7.95, 23.41], [-7.06, 3.27, 23.44], [-3.19, 2.59, 22.16], [-0.06, 8.8, 22.1], [-1.09, 6.29, 21.55], [-13.33, 10.62, 21.59], [-8.07, 2.03, 21.67], [-1.56, 0.73, 21.36], [-5.45, 2.88, 21.21], [-2.21, 8.69, 21.06], [1.16, 7.0, 20.87], [-11.65, 10.28, 19.63], [-2.98, 2.52, 19.68], [-0.4, 8.64, 19.29], [-2.71, 7.12, 19.25], [0.1, 5.83, 18.93], [-3.04, 9.97, 19.04], [2.84, 6.33, 18.82], [-5.11, 2.62, 18.6], [-2.13, 0.31, 18.97], [-9.61, 2.75, 29.19], [-6.45, 9.05, 29.21], [-7.66, 6.64, 28.69], [-3.06, 6.49, 28.74], [-10.28, 10.65, 28.76], [-10.85, 7.87, 28.19], [-4.86, 4.39, 28.17], [-8.6, 8.98, 28.25], [-5.29, 7.13, 28.27], [-8.35, 5.11, 26.99], [-9.4, 2.96, 26.77], [-6.31, 8.8, 26.43], [-8.8, 7.49, 26.31], [-6.21, 5.99, 26.34], [-9.5, 10.2, 26.03], [-3.63, 6.79, 25.94], [-11.49, 2.98, 25.68], [-4.02, 9.5, 25.69], [-7.18, 7.3, 24.55], [-8.23, 5.12, 24.5], [-9.4, 2.65, 24.05], [-7.63, 9.66, 24.0], [-5.05, 8.19, 23.98], [-5.54, 5.44, 23.65], [-9.42, 7.52, 23.5], [-3.31, 6.53, 23.37], [-9.85, 10.25, 23.42], [-6.04, 9.54, 22.14], [-7.07, 7.36, 22.03], [-8.2, 4.84, 21.65], [-3.56, 4.95, 21.55], [-10.85, 9.03, 21.59], [-4.39, 7.67, 21.37], [-8.25, 9.82, 21.11], [-9.13, 7.4, 20.87], [-5.89, 5.36, 21.25], [-1.87, 4.75, 19.56], [-5.78, 9.43, 19.58], [-7.47, 7.41, 18.66], [-9.47, 5.69, 19.2], [-6.76, 4.44, 19.14], [-10.1, 8.54, 18.86], [-4.08, 4.83, 18.61], [-7.99, 9.78, 18.55], [-5.29, 6.77, 19.32]], "largest_force_eV_per_A": 0.071}, "notes_on_the_results": {"warnings": ["The joined cell has rearranged, moving an atom of Si in Pd₂Si by 1.4 Å, and another search could end elsewhere."]}, "run_times": ["structure search with the learned potential PET-MAD and D3 (207 atoms): 369 s on 16 vCPUs (AMD EPYC).", "r²SCAN+rVV10 relaxation of a slab in our DFT code, 3 runs (72 to 207 atoms): 233 to 3,436 s each on 16 vCPUs (Intel Xeon).", "r²SCAN+rVV10 single point of a slab in our DFT code, 3 runs (72 to 207 atoms): 198 to 659 s each on 16 vCPUs (Intel Xeon)."]}